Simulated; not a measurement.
{"formula": "YbNb(BO3)2", "space_group": "R-3", "property": "orbital make-up of the electronic states", "method": {"name": "r²SCAN, with Löwdin's projections of the states", "program": "our DFT code", "known_error": "In our tests on 61 crystals, our DFT code and VASP agreed within 0.05 eV on a centre and 1 point on a share nine times in ten, but another choice of orbitals often changes a share by 10 to 60% of itself, and typically moves a centre by 0.1 eV, or by 0.3 for an early metal's d and 0.7 for a metal's p."}, "notes": ["Our DFT code projects the states on free atoms' orbitals, made orthogonal by Löwdin's method, and our own script averages over energy, so counts and shares are approximate.", "A shell's centre is the mean energy of the middle 80% of its filled states, over all its element's atoms, and its marks are the means around their 10% and 90% points. Its count includes its share of the bonds, so a formally empty shell has one too.", "What a shell has below the lowest energy that is counted, as in the 2s bands of N, O and F, is left out, so its count can be short.", "Energies are from the Fermi level, and states are counted down to −12 eV. A shell may have gaps between its marks, so its centre is a mean and needn't be a level. Weight in a distant band can pull a mark far out, and the centre too.", "Densities of states are of both spins, and are converged to about 5%, except beside narrow peaks and in dips. Those at the Fermi level are averaged over about 0.1 eV, so beside a steep edge they take in its tail.", "The rest of the states lies in shells that aren't named, such as most elements' outer s, or in no orbital, as between the atoms. Most metals' empty p shells aren't projected on, so their neighbours' counts and shares take in part of that weight.", "The d shell of Yb is wide enough to take in part of the neighbours' states, so its weight in the filled states and at the Fermi level can be too high.", "These states are calculated without spin–orbit coupling, which would split Yb 4f.", "The remaining notes are on the crystal's structure and ground state.", "r²SCAN binds trivalent Yb too weakly, by about 0.6 eV for each Yb atom beyond its usual error, and divalent YbCl₂ by 0.4, in our tests against measurement. It also puts Yb's filled 4f levels too high, which narrows the gap of a compound of divalent Yb or closes it.", "r²SCAN can give a metal moments that are too large, or that the real one lacks, and can choose the wrong order."], "caution": "The crystal's structure or ground state is in some doubt; see the notes after the results.", "structure": {"cell": {"a": 4.884, "c": 16.056}, "sites": [["Yb", "3a", 0, 0, 0], ["Nb", "3b", 0, 0, 0.5], ["B", "6c", 0, 0, 0.2439], ["O", "18f", 0.0252, 0.2938, 0.2451]], "relaxed_in": "r²SCAN", "starting_structure": "a calculated one from the Alexandria database"}, "values": {"filled_shells": {"Yb 5d": {"electrons_per_atom": 0.9, "centre_eV": -6.82, "lower_mark_eV": -9.3, "upper_mark_eV": -4.7}, "Yb 4f": {"electrons_per_atom": 13.5, "centre_eV": -0.89, "lower_mark_eV": -1.3, "upper_mark_eV": -0.4}, "Nb 4d": {"electrons_per_atom": 2.9, "centre_eV": -4.43, "lower_mark_eV": -9.3, "upper_mark_eV": -0.2}, "B 2p": {"electrons_per_atom": 1.0, "centre_eV": -8.15, "lower_mark_eV": -9.0, "upper_mark_eV": -6.4}, "O 2p": {"electrons_per_atom": 4.9, "centre_eV": -6.46, "lower_mark_eV": -9.3, "upper_mark_eV": -4.4}}, "states_at_the_fermi_level_per_eV_per_atom": 0.52, "mean_states_per_eV_per_atom_in_ranges_from_the_fermi_level": {"−1.5 to 0 eV": 0.95, "−0.3 to 0 eV": 0.38, "0 to 0.3 eV": 0.34, "0 to 1.5 eV": 0.24}, "shares_at_the_fermi_level_percent": {"Yb 4f": 60, "Nb 4d": 31, "O 2p": 6, "B 2p": 1, "the rest": 2}, "states_at_the_fermi_level_per_eV_per_atom_of_its_element": {"Yb 5d": 0.024, "Yb 4f": 3.08, "Nb 4d": 1.62, "B 2p": 0.017, "O 2p": 0.053}}, "ground_state": {"method": "r²SCAN", "program": "our DFT code", "energy_above_hull_meV_per_atom": 50, "magnetic_order": "ferrimagnetic", "kind_of_order_is_decided_in_this_method": false}, "notes_on_the_results": {"notes": ["Within 1.5 eV of the Fermi level the density of states, per eV and atom and averaged over about 0.1 eV, is highest (3.26) at −1.00 eV. It stays above half of that from −1.13 to −0.88 eV. Unaveraged, it is under 0.002, as in a gap or a very light band, from about +0.68 to +1.08 eV.", "The remaining notes are on the crystal's structure and ground state.", "The magnetic order is undecided, since the lowest states are too close to rank with confidence.", "A distortion to a lower symmetry strains the crystal by up to 1.2% and shifts atoms by up to 0.01 Å, which is averaged out in the structure that is given.", "With an open 4f shell on Yb, the crystal may really have a gap: in our tests r²SCAN left none in NaYbS₂, to which HSE06 gave 2.2 eV."]}, "run_times": {"this_property": ["Our DFT code, r²SCAN single point with density of states (10 atoms, 630 k-points, 3,456-point k-mesh for the density of states, spin-polarised): 5.0 min on 16 vCPUs (Intel Xeon)."]}}